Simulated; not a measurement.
{"film": "amorphous InGaZnO₄ of low density (5.53 g/cm³)", "defect": "one H in an oxygen vacancy", "method": "Plane-wave PAW DFT in VASP 6.6.1, with the potentials In_d, Ga_d_GW, Zn, O and H, at 450 eV, in a periodic amorphous cell of about 72 metal atoms, made self-consistent at the one k-point (¼, ¼, ¼). Each run begins with a rough one in PBEsol, which in a charged cell gives a BRMIX warning, as it starts from neutral atoms. Every run is a single point at a structure that r²SCAN relaxed in our DFT code, in a cell that a learned potential had quenched. A defect's structure is a minimum from a search about one site. It needn't be the lowest there, nor its charge the stable one. The cell has one defect for about 100 O, and a uniform background cancels any charge. Its O are matched to the perfect film's by the least movement, which also names any vacant site, and a distance from the defect is from the nearest of that site and its H. r²SCAN and LAK are meta-GGAs, and HSE06 is a screened hybrid. A quadrupole coupling, as NMR sees it, is C_Q = eQV_zz/h, where V_zz is the largest principal value in size of the electric field gradient at the nucleus, with the atoms at rest and no spin. η is that tensor's asymmetry, from 0 to 1, and near 1 the sign of C_Q means little. Q is 2.85783 for ²H, −25.58 for ¹⁷O, 772 for ¹¹⁵In, 107 for ⁷¹Ga and 122 for ⁶⁷Zn, in mb (Pyykkö, Mol. Phys. 116, 1328, 2018), the last good to 8%. The cores are frozen, so their polarisation is left out. The atoms described are any H, any hydroxyl's O, the nearest metal to any H on metal and, where electrons are trapped, the nearby metal or pair of metals whose spheres gain most s electrons in r²SCAN. Beside an H, those must also match the metals that hold the electrons in our DFT code. If that leaves no O or no metal, the most changed one is added, which is that within 4 Å whose 1s level the defect moves most, up or down. In, Ga and Zn count as bonded to O within 2.65, 2.35 and 2.5 Å, and to H within 2.45, 2.2 and 2.25, and H to O within 1.3.", "film's_making": "The film is modelled by 8 cubic, periodic and stoichiometric cells of 168 atoms, with no surface and no hydrogen of their own. A learned potential cooled each from a melt, at 10 K/ps from 1,900 to 700 K, in a swollen box that it then released, which left it less dense, with wider voids. r²SCAN relaxed the cells to zero pressure, though a cube keeps a shear stress of about 1 GPa, and aged them: it put a vacancy (neutral, and +2) or a proton at each O, or a hydride beside each metal atom, relaxed, undid that and relaxed again, and kept any form that was over 0.04 eV lower with no O–O or metal–metal bond. A wider search can still find lower ones. A sputtered or ALD film isn't made so, and its structure may differ.", "known_errors": "Against PySCF's r²SCAN with all electrons in 11 small molecules, the gradients at In, Ga and Zn were on average 10 to 12% too small with the usual potentials, and 2 to 4% with semicore ones, which free the next s and p shells. With either they were about 4% too small at O, and 3% too large at H. In four cells of amorphous InGaZnO₄, semicore potentials raised In's by 10%, Ga's by 9% and Zn's by 4%. No value here is corrected for that. In five defects' cells with the usual potentials, a cutoff of 600 eV or four k-points moved an element's in r²SCAN by under 1% on average. No larger cell was tried, and no second code has repeated a film.", "lab_check": "Against seven measured couplings of Zn, Ga and O in crystalline oxides and hydroxides, r²SCAN's median miss was 20%, which misses our bar of 15%, LAK's 20% and HSE06's 18%. r²SCAN's were 20 to 26% too small at three Ga, 43% at the one Zn, and up to 17% too large at three O. With semicore potentials, which we tried afterwards, its median miss was 18%. We found none at In or H, or in a film.", "series": "Quadrupole couplings: single H atoms in oxygen vacancies in amorphous InGaZnO₄ of low density (5.53 g/cm³)", "cell": {"name": "cell 8, site 127", "atoms_with_no_defect": "In24 Ga24 Zn24 O96", "side_Å": 13.19, "film's_density_g/cm³": 5.53}, "charge": "−1", "hydrogen_is": "H on metal", "metals_about_the_vacant_site_in_the_perfect_film": "In4", "atoms_within_4_Å_of_the_defect_or_described_below,_by_their_numbers_in_this_cell,_xyz_in_Å": "the vacant site: 0.54 -2.31 -0.80; H 167: 0.00 0.00 0.00; In 13: 1.49 -1.02 0.18; In 19: 2.14 -3.18 -1.55; O 120: -1.93 -2.40 -0.68; In 8: -1.23 -1.72 -2.48; O 147: 0.46 -1.73 2.02; In 11: -2.71 -0.24 -0.15; In 23: -1.23 -2.83 1.22; O 157: 2.38 0.34 -1.39; O 91: 0.52 -0.97 -3.25; O 110: -0.22 1.82 -2.22; O 164: -2.19 -0.99 1.71; O 126: 1.03 -4.19 -3.05; In 6: -0.80 -0.11 2.86; Ga 32: 1.14 0.71 -2.69; O 83: -0.08 -4.63 1.17; O 103: 0.13 3.14 0.59; O 122: -2.44 -0.07 -2.25; O 78: -2.79 1.81 0.33; O 148: 3.02 -0.37 1.65; Ga 43: 0.35 3.27 -1.21; O 108: 2.17 -5.53 -1.00; Zn 49: -1.67 3.05 1.36; O 79: 3.76 -2.39 -2.78; O 163: -1.14 -5.66 -1.41; O 131: -1.28 1.92 3.02; O 156: -1.68 -3.32 -3.73; O 82: 4.04 -3.89 -0.56; O 160: 0.97 0.65 3.78; In 7: 1.90 -5.52 1.12", "about_this_form": ["A wider search in r²SCAN has since found a lower form at this site and charge.", "Its H is bonded as at charge +1, and metals nearby trap the two further electrons. Except in Ga-rich films with no In, such forms nearly always lie over their site's form at +1 in HSE06, even with the Fermi level at the conduction edge.", "The film doesn't go back once this defect is undone, so its changes include a lasting rearrangement."], "nuclei": [{"nucleus": "²H of atom 167", "is": "an H on metal", "neighbours_(and_how_many_O_each_metal_has)": "In at 1.82 Å (3 O); nearest O at 2.70 and 2.77 Å", "C_Q_MHz": {"r²SCAN": 0.045, "LAK": 0.047, "HSE06": 0.046}, "η": {"r²SCAN": 0.07, "LAK": 0.09, "HSE06": 0.07}}, {"nucleus": "¹⁷O of atom 157", "is": "the most changed O within 4 Å", "neighbours_(and_how_many_O_each_metal_has)": "Ga at 1.81 Å (4 O), Ga at 1.83 Å (4 O), In at 2.26 Å (3 O)", "from_the_defect_Å": 2.77, "in_the_perfect_film": "Ga at 1.84 Å (4 O), Ga at 1.88 Å (4 O), In at 2.18 Å (5 O)", "moved_from_there_Å": 0.24, "in_the_perfect_film_in_r²SCAN": {"C_Q_MHz": 6.13, "η": 0.05}, "C_Q_MHz": {"r²SCAN": 5.73, "LAK": 5.32, "HSE06": 5.93}, "η": {"r²SCAN": 0.42, "LAK": 0.44, "HSE06": 0.42}}, {"nucleus": "¹¹⁵In of atom 13", "is": "a metal with a share of the trapped electrons", "neighbours": "O at 2.22, 2.23 and 2.26 Å; H at 1.82 Å; nearest metal In at 2.84 Å", "from_the_defect_Å": 1.82, "in_the_perfect_film": "O at 2.11, 2.11, 2.13, 2.15 and 2.18 Å; nearest metal In at 3.06 Å", "moved_from_there_Å": 0.54, "s_electrons_gained_in_r²SCAN": 0.12, "in_the_perfect_film_in_r²SCAN": {"C_Q_MHz": 246, "η": 0.26}, "C_Q_MHz": {"r²SCAN": -336, "LAK": -337, "HSE06": -348}, "η": {"r²SCAN": 0.34, "LAK": 0.31, "HSE06": 0.34}}, {"nucleus": "¹¹⁵In of atom 19", "is": "a metal with a share of the trapped electrons", "neighbours": "O at 2.12, 2.18, 2.25 and 2.41 Å; nearest metal In at 2.84 Å", "from_the_defect_Å": 1.97, "in_the_perfect_film": "O at 2.04, 2.11, 2.16, 2.21 and 2.21 Å; nearest metal In at 3.06 Å", "moved_from_there_Å": 0.36, "s_electrons_gained_in_r²SCAN": 0.13, "in_the_perfect_film_in_r²SCAN": {"C_Q_MHz": -227, "η": 0.92}, "C_Q_MHz": {"r²SCAN": -262, "LAK": -273, "HSE06": -279}, "η": {"r²SCAN": 0.88, "LAK": 0.84, "HSE06": 0.86}}], "other_atoms_within_4_Å": {"columns": "the atom (and its neighbours), its distance from the defect in Å, C_Q in MHz in the perfect film in r²SCAN, the same here in r²SCAN, LAK and HSE06, and η here in r²SCAN", "rows": ["O 120 (In3, was In3Zn) 2.47 2.62 -4.39 -4.08 -4.64 0.39", "In 8 (4 O, was 5 O) 2.51 -149 274 269 289 0.31", "O 147 (In3Zn) 2.70 -1.89 0.72 0.67 0.76 0.52", "In 11 (5 O, was 4 O) 2.72 139 171 171 181 0.90", "In 23 (5 O, was 6 O) 2.74 -204 223 220 234 0.58", "O 91 (InGaZn) 2.79 4.34 4.92 4.57 5.16 0.41", "O 110 (Ga2Zn) 2.88 4.89 5.87 5.56 5.99 0.35", "O 164 (In3) 2.95 5.19 3.58 3.24 3.70 0.52", "O 126 (In2Zn) 2.96 5.14 5.08 4.61 5.39 0.48", "In 6 (5 O) 2.97 248 -290 -287 -306 0.99", "Ga 32 (4 O) 3.01 -10.6 11.6 11.6 12.1 0.86", "O 83 (In3Ga) 3.10 -2.26 -2.06 -1.91 -2.19 0.94", "O 103 (Ga2Zn) 3.20 4.31 4.79 4.43 4.93 0.55", "O 122 (In2Zn) 3.32 5.09 4.65 4.29 4.88 0.07", "O 78 (InGaZn) 3.34 5.52 5.52 5.22 5.69 0.31", "O 148 (InGa2) 3.46 5.33 5.84 5.38 6.08 0.21", "Ga 43 (4 O) 3.51 -10.3 -12.0 -12.0 -12.4 0.59", "O 108 (In3Ga) 3.61 -1.85 2.96 2.79 3.06 0.26", "Zn 49 (4 O, was 5 O) 3.73 -14.8 12.8 13.2 13.5 0.71", "O 79 (In2Ga) 3.78 5.39 5.09 4.62 5.38 0.19", "O 163 (In2Ga) 3.79 6.87 6.74 6.39 6.94 0.28", "O 131 (In3Zn) 3.80 -2.05 -1.38 -1.30 -1.47 0.74", "O 156 (In3Zn) 3.81 -1.03 1.05 0.97 1.16 0.46", "O 82 (In3Ga, was In4) 3.84 3.26 2.20 2.15 2.22 0.53", "O 160 (In2GaZn) 3.95 2.64 2.47 -2.19 2.69 0.94", "In 7 (6 O) 3.98 146 176 173 187 0.54"]}, "run_times": ["r²SCAN ground state, with core levels and field gradients, in VASP, 2 runs (168 atoms): 925 to 982 s each on 16 vCPUs (AMD EPYC).", "LAK ground state, with core levels and field gradients, in VASP (168 atoms): 1,328 s on 16 vCPUs (AMD EPYC).", "HSE06 ground state, with core levels and field gradients, in VASP (168 atoms): 3,174 s on 16 vCPUs (AMD EPYC)."]}